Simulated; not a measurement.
{"formula": "(NH4)2HAsO4", "space_group": "P2_1/c", "property": "Bader charges", "method": {"name": "r²SCAN+rVV10, with Bader's analysis of the density", "program": "our DFT code", "known_error": "In our tests on over 100 crystals, our DFT code's and VASP's mean charges of an element differed by 0.01 e in the median, and by about 0.3 e at most, in perchlorates, where our DFT code's match a calculation with all the electrons."}, "notes": ["Sites are numbered by element in the order of the structure's list, and are given only where an element's atoms differ by 0.05 e or more.", "A Bader charge is not an oxidation state: in a salt it's usually smaller, and in an alloy it also counts how the atoms share the space.", "Our own script averages the atoms' charges, and gives any maximum of the density on a bond between two like atoms of a non-metal or metalloid to those atoms.", "The remaining notes are on the crystal's structure and ground state.", "In a crystal of molecules, the gap in r²SCAN+rVV10 was typically 35 to 45% narrower than by G₀W₀ in our tests."], "structure": {"cell": {"a": 10.895, "b": 6.826, "c": 7.955, "beta": 109.17}, "sites": [["N", "4e", 0.0499, 0.1148, 0.2074], ["N", "4e", 0.3772, 0.1159, 0.1547], ["H", "4e", 0.0014, 0.1201, 0.2995], ["H", "4e", 0.0166, 0.6632, 0.4119], ["H", "4e", 0.0841, -0.0237, 0.1949], ["H", "4e", 0.1259, 0.2162, 0.2445], ["H", "4e", 0.3277, 0.6197, 0.9425], ["H", "4e", 0.3238, 0.1094, 0.0194], ["H", "4e", 0.333, 0.2142, 0.2154], ["H", "4e", 0.3809, -0.0216, 0.2114], ["H", "4e", 0.4707, 0.1646, 0.1684], ["As", "4e", 0.2523, 0.6036, 0.1845], ["O", "4e", 0.1136, 0.7313, 0.108], ["O", "4e", 0.2375, 0.1008, 0.7929], ["O", "4e", 0.2976, 0.5141, 0.0088], ["O", "4e", 0.3742, 0.7544, 0.8121]], "relaxed_in": "r²SCAN+rVV10", "starting_structure": "a measured one from the Crystallography Open Database"}, "values": {"mean_charges_e": {"N": -1.24, "H": 0.53, "As": 2.8, "O": -1.26}, "charges_of_unlike_sites_e": {"H1": 0.5, "H2": 0.51, "H3": 0.5, "H4": 0.53, "H5": 0.65, "H6": 0.52, "H7": 0.5, "H8": 0.5, "H9": 0.52}, "mean_basin_volumes_Å3": {"N": 16.9, "H": 2.4, "As": 8.2, "O": 18.1}}, "ground_state": {"method": "r²SCAN+rVV10", "program": "our DFT code", "energy_above_hull_meV_per_atom": 8, "magnetic_order": "none"}, "notes_on_the_results": {"notes": ["The basins leave out 3% of the cell, where the density is under 0.001 electrons per bohr³."]}, "run_times": {"this_property": ["Our DFT code, r²SCAN+rVV10 single point with Bader charges (64 atoms, 72 k-points): 28 s on 16 vCPUs (AMD EPYC)."]}}